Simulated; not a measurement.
{"property": "XPS core-level shifts at a defect", "host": "bixbyite In₂O₃", "formula": "In2O3", "space_group": "Ia-3", "defect": "Sn on a site of In next to an interstitial O", "symbol": "Sn_In–O_i(+1)", "charge": 1, "series": ["Core-level shifts of Sn in bixbyite In₂O₃", "Core-level shifts of the host's atoms around a guest on a site of In next to an interstitial O in bixbyite In₂O₃"], "method": "Every value is calculated by DFT, and not measured, in the plane-wave PAW program VASP 6.6.1. The cell has 160 sites, on a lattice from r²SCAN in our DFT code, with one mean-value k-point, a cutoff of 410 eV and the PAW files In_d, O and Sn_d. The start is the lowest state of this charge in an earlier search of many sites, shapes and spins, in r²SCAN and HSE06. Its relaxation is in the meta-GGA r²SCAN, as a closed shell. That state's bonds, charges and core levels are used to choose at most three atoms, within 5.5 Å of the defect. On that structure, r²SCAN, the screened hybrid HSE06 and the GGA PBEsol give each one's binding energy as the difference of two total energies (ΔSCF), without and with a whole core hole. Its electron leaves the cell, the valence electrons relax, and the atoms and the other core electrons are held. The hole has no spin, and there is no spin–orbit coupling. Such an energy holds a constant of the PAW file, so only its shift is given, from a reference in the same supercell. Our own code aligns each cell with the perfect one by its far atoms' core levels, and takes out the potential of a charged defect's images, as Kumagai and Oba's point charges (Phys. Rev. B 89, 195205) in the crystal's calculated static permittivity. Bader charges are from critic2, with the smooth valence density summed in the whole density's basins, so they can differ from all-electron ones. The warm-ups start from neutral atoms' density, which in a charged cell draws a harmless warning from VASP's mixer (BRMIX).", "definitions": "A positive shift is to a higher binding energy. It's that between two peaks of one sample, with one Fermi level, in the limit of few defects. A defect that moves the Fermi level also moves all the peaks together, which isn't counted. A charged defect's own potential is counted, with no screening by free carriers or by a nearby defect of the other sign. The initial-state part is from the Kohn–Sham core level in the ground state, and the screening part is the rest, which is negative where the electrons screen the hole better than at the reference. The final state is the one that an SCF with a closed shell reached, and there are no satellites, widths or intensities. Few atoms lie beside a dilute defect, so a shift doesn't show that its peak could be seen. A small v is a vacancy.", "lab_check": "This method missed its lab check, whose mark was a mean miss of 25%. On 36 shifts of a host's atom with one or two known bonds changed, r²SCAN's mean miss was 0.63 eV, or 56% of the measured shifts' mean size (59% in HSE06 and 52% in PBEsol). Of the 34 that were measured at 0.3 eV or more, it gave 33 the right sign and 1 almost no shift, but it gave the smaller shift of Si–H in silicon the wrong sign. All are lines of O, C, Si, Ge or As, so no metal's line was checked, and none was measured at a lone defect in a bulk crystal. They are of the same bond at a surface, at an interface or in a film, where its strain, screening and charge differ. Our shift was too large in 13 of the 14 where our defect was charged (mostly O–H), and too small in 15 of the 22 where it was neutral. On 6 shifts between two forms of a guest, mostly in heavily doped or implanted samples, r²SCAN's mean miss was 2.55 eV (89%), with every sign right. Most of that miss is from two shifts in SiO₂ between forms of opposite charge, which it made about 2.5 times too large.", "known_error": "In our tests in r²SCAN, a cell about twice as large moved 35 shifts at 16 charged defects by a mean 0.02 eV (1.5% of their mean size) and at most 0.08, and 12 shifts at 6 neutral ones by a mean 0.04 eV (6%) and at most 0.15, at a deep defect in silicon. A cutoff of 600 eV with harder PAW files for the light elements moved 20 shifts by a mean 0.01 eV (0.7%). Like atoms' core levels in the perfect cells differ by up to 0.04 eV, and mostly by under 0.01, so a shift of under 0.1 eV means little. Searching 61 defects again, with three times the random moves, found a lower state at 7 of their 183 stable charges (4%).", "lines": [{"line": "Sn 3d", "atom": "Sn2", "which": "the defect's own Sn", "neighbours_in_r²SCAN": "6 O at 2.02 to 2.15 Å", "Bader_charge_in_r²SCAN_e": 2.5, "against": "the line of Sn_In(+1) in the same crystal", "shift_eV": {"r²SCAN": -0.02, "HSE06": 0.0, "PBEsol": -0.03}, "agreement_between_methods": "The three methods agree that it's within 0.1 eV of zero. They span 0.03 eV.", "parts_in_r²SCAN_eV": {"initial_state": -0.02, "screening": 0.0}, "alignment_and_images_included_in_r²SCAN_eV": 0.04, "reference_sites_in_r²SCAN": [{"neighbours": "6 O at 2.09 Å", "Bader_charge_e": 2.49}]}, {"line": "O 1s", "atom": "O1", "which": "part of the defect itself, on no site of O's own or sharing one", "neighbours_in_r²SCAN": "1 O at 1.49 Å, 1 Sn at 2.02 Å and 1 In at 2.22 Å", "Bader_charge_in_r²SCAN_e": -0.71, "against": "the line of O in the perfect crystal", "shift_eV": {"r²SCAN": 2.48, "HSE06": 2.62, "PBEsol": 2.31}, "agreement_between_methods": "The three methods agree on the sign. They span 0.31 eV, or 13% of their mean size.", "parts_in_r²SCAN_eV": {"initial_state": 1.98, "screening": 0.5}, "alignment_and_images_included_in_r²SCAN_eV": 0.34, "reference_sites_in_r²SCAN": [{"neighbours": "4 In at 2.13 to 2.23 Å", "Bader_charge_e": -1.29}]}, {"line": "In 3d", "atom": "In9", "which": "the In whose bonds the defect changes most, or one of several such, which is on or near a site of its own, 2.2 Å from the nearest part of the defect", "neighbours_in_r²SCAN": "7 O at 2.15 to 2.23 Å", "Bader_charge_in_r²SCAN_e": 1.98, "against": "the line of In on the same kind of site in the perfect crystal", "shift_eV": {"r²SCAN": 0.32, "HSE06": 0.31, "PBEsol": 0.3}, "shift_from_the_mean_line_of_all_its_sites_eV": {"r²SCAN": 0.33, "HSE06": 0.33, "PBEsol": 0.31}, "agreement_between_methods": "The three methods agree on the sign. They span 0.02 eV, or 6% of their mean size.", "parts_in_r²SCAN_eV": {"initial_state": 0.27, "screening": 0.05}, "alignment_and_images_included_in_r²SCAN_eV": 0.33, "reference_sites_in_r²SCAN": [{"share": 0.25, "neighbours": "6 O at 2.18 Å", "Bader_charge_e": 1.94, "shift_from_the_mean_eV": -0.04}, {"is_this_atom's": true, "share": 0.75, "neighbours": "6 O at 2.13 to 2.23 Å", "Bader_charge_e": 1.93, "shift_from_the_mean_eV": 0.01}]}], "structure_in_r²SCAN": {"shape": "One O lies between the sites, with 1 O at 1.49 Å, 1 Sn at 2.02 Å and 1 In at 2.22 Å. One Sn lies on a 6-fold site of In, with 6 O at 2.02 to 2.15 Å. Those two atoms are 2.02 Å apart. The site of In that holds Sn is of kind 2 of 2, which has 6 O at 2.13 to 2.23 Å in the perfect crystal.", "largest_force_eV_per_Å": 0.03, "triplet_above_the_closed_shell_at_this_structure_and_k_point_eV": 2.29, "nearest_and_most_shifted_atoms": {"columns": "atom, x, y and z (Å from the defect's middle), Bader charge (e), and initial-state shift (eV; In 3d, O 1s and Sn 3d) from its own site in the perfect crystal, or for one of the defect's own atoms from its reference", "rows": ["O1 -0.693 -0.078 -0.734 -0.71 +1.98", "Sn2 0.693 0.078 0.734 +2.50 -0.02", "O3 -1.414 1.204 -0.941 -0.72 +2.32", "O4 1.702 -1.367 -0.286 -1.29 +0.66", "O5 2.130 0.882 1.942 -1.28 +0.91", "O6 -0.453 -1.372 1.634 -1.29 +0.60", "O7 -0.570 1.343 1.881 -1.29 +0.92", "O8 1.618 1.367 -0.713 -1.29 +0.76", "In9 -2.088 -0.283 -2.452 +1.98 +0.27", "O10 -3.039 -1.313 -0.809 -1.27 +0.19", "In11 0.180 2.383 -1.973 +1.94 +0.47", "O12 -0.678 -1.821 -3.140 -1.28 +0.20", "O13 -0.595 0.988 -3.513 -1.28 +0.30", "In14 -1.988 -2.683 0.554 +1.94 +0.45", "In15 -2.032 2.466 0.677 +1.94 +0.42", "In16 0.860 -2.718 -1.958 +1.94 +0.40", "In17 0.887 2.374 3.147 +1.93 +0.51"]}, "references": {"Sn_In(+1)": "One Sn lies on a 6-fold site of In, with 6 O at 2.09 Å. The site of In that holds Sn is of kind 1 of 2, which has 6 O at 2.18 Å in the perfect crystal."}, "primitive_cell_Å": ["5.0785 5.0785 5.0785", "5.0785 -5.0785 -5.0785", "-5.0785 5.0785 -5.0785"], "supercell_matrix": [[-1, 1, 0], [-1, -1, -2], [-1, -2, -1]], "nearest_image_Å": 14.4}, "run_times": ["r²SCAN relaxation in VASP, with core levels and a triplet's single point, 2 runs (160 to 161 atoms): 752 to 2,213 s each on 16 vCPUs (AMD EPYC).", "r²SCAN relaxation of the perfect cell in VASP, with core levels and Bader charges (160 atoms): 545 s on 16 vCPUs (AMD EPYC).", "r²SCAN single point in VASP, and its Bader charges in critic2, 3 runs (160 to 161 atoms): 409 to 970 s each on 16 vCPUs (AMD EPYC, Intel Xeon).", "r²SCAN single points without a core hole and with each, in VASP, from a semilocal warm-up, 4 runs (160 to 161 atoms): 848 to 2,514 s each on 16 vCPUs (AMD EPYC).", "HSE06 single point without a core hole, in VASP, from a semilocal warm-up, 3 runs (160 to 161 atoms): 1,614 to 2,831 s each on 16 vCPUs (AMD EPYC, Intel Xeon).", "HSE06 single point with a core hole, in VASP, from a semilocal warm-up, 7 runs (160 to 161 atoms): 1,408 to 2,764 s each on 16 vCPUs (AMD EPYC, Intel Xeon).", "PBEsol single points without a core hole and with each, in VASP, from a semilocal warm-up, 4 runs (160 to 161 atoms): 415 to 1,126 s each on 16 vCPUs (AMD EPYC).", "PBEsol single point without a core hole, in VASP, from a semilocal warm-up (160 atoms): 215 s on 16 vCPUs (AMD EPYC)."]}